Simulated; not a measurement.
{"formula": "CaZnSn", "space_group": "Pnma", "property": "plasma frequency and Fermi velocity", "method": {"name": "r²SCAN", "program": "The DFT code and BoltzTraP2 26.3.1", "known_error": "In our tests on 28 metals, its plasma frequencies missed the measured ones by 13% in the median and were mostly too high, most of all in the magnets Fe and FeSn, at 1.7 and 2.6 times the measured."}, "notes": ["BoltzTraP2 interpolated the bands from 2223 irreducible k-points. The sums over the Fermi surface are at 300 K, without spin–orbit coupling. The plasma frequency is Drude's, unscreened. All electrons are taken to have one mean free path λ, which isn't calculated. Correlations that make electrons heavier are left out."], "caution": "The crystal's structure or ground state is in some doubt; see the notes after the results.", "values": {"plasma_frequency_eV": 2.41, "rms_fermi_velocity_1e5_m_per_s": 5.55, "resistivity_times_mean_free_path_1e-16_ohm_m2": 50.2, "lowest_plasma_frequency_eV": 2.04, "highest_plasma_frequency_eV": 2.73, "resistivity_times_mean_free_path_along_best_axis_1e-16_ohm_m2": 41.2, "resistivity_times_mean_free_path_along_worst_axis_1e-16_ohm_m2": 65.1}, "structure": {"cell": {"a": 7.678, "b": 4.647, "c": 7.988}, "sites": [["Ca", "4c", 0.0017, 0.25, 0.2101], ["Zn", "4c", 0.3256, 0.25, 0.9166], ["Sn", "4c", 0.2142, 0.25, 0.5908]], "relaxed_in": "r²SCAN", "starting_structure": "a calculated one from the Open Quantum Materials Database"}, "ground_state": {"method": "r²SCAN", "program": "dft", "energy_above_hull_meV_per_atom": 23, "magnetic_order": "none"}, "notes_on_the_results": {"notes": ["The plasma frequency is 2.73 eV along b, 2.42 along c and 2.04 along a, with a root mean square of 2.41. On their own k-mesh, these sums have 0.17 states per eV and atom at the Fermi level.", "The resistivity times λ is 41.2 × 10⁻¹⁶ Ω m² along b, 49.7 along c and 65.1 along a, with a harmonic mean of 50.2.", "The remaining notes are on the crystal's structure and ground state.", "The crystal lies 23 meV per atom above another structure of this formula, a measured one (COD 1527393) in space group P6_3mc."]}, "run_times": {"this_property": ["r²SCAN single point with band energies, 9 runs (12 atoms, 160 k-points): from 9 s (bands at 60 k-points) to 1.9 min (bands at 2,223 k-points) on 16 vCPUs, summing to 4.6 min.", "BoltzTraP2, band interpolation and Boltzmann transport, 5 runs (12 atoms): from 4 s (6 bands, 60 irreducible k-points) to 39 s (7 bands, 2,223 irreducible k-points) on 4 vCPUs (AMD EPYC), summing to 63 s.", "Together these used 78 vCPU-minutes."]}}